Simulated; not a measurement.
{"formula": "Sr2BiFeO6", "space_group": "Fm-3m", "property": "refractive index and optical absorption", "method": {"name": "r²SCAN+U by independent particles, moved to HSE06's gap, without excitons, local fields, phonons or spin–orbit coupling", "program": "dft", "known_error": "We have no test on magnets, and in our tests on 54 other crystals with direct gaps over 1.2 eV, it missed the refractive index measured below the gap by 3% on average."}, "notes": ["The onsets share the error of HSE06's gap. In our tests on 44 magnetic insulators of 3d metals, HSE06 missed the measured gap, mostly an edge of absorption, by 0.7 eV on average, and was usually too wide.", "The remaining notes are on the crystal's structure and ground state.", "In our tests on oxides, the gap in r²SCAN with a U missed measured ones by 0.5 eV on average, and was about as often too wide as too narrow.", "r²SCAN+U can choose the wrong magnetic order, or give one to a crystal that really has none."], "caution": "Some of these results are doubtful; see the notes after them.", "structure": {"cell": {"a": 8.11}, "sites": [["Sr", "8c", 0.25, 0.25, 0.25], ["Bi", "4a", 0, 0, 0], ["Fe", "4b", 0.5, 0.5, 0.5], ["O", "24e", 0.2556, 0, 0]], "relaxed_in": "r²SCAN+U (U = 2.5 eV on Fe)", "starting_structure": "a calculated one from the Materials Project"}, "values": {"refractive_index_at_long_wavelengths": 2.27, "electronic_permittivity": 5.14, "refractive_index_at_589_nm": 2.47, "abbe_number": null, "onset_of_direct_absorption_at_1_per_μm_eV": 2.52, "onset_above_band_gap_eV": 1.05, "onset_of_direct_absorption_at_10_per_μm_eV": 3.1, "direct_absorption_at_589_nm_per_μm": 0.3, "efficiency_of_an_ideal_solar_cell_0.5_μm_thick_by_direct_absorption_percent": 10.5}, "ground_state": {"method": "r²SCAN+U", "program": "dft", "energy_above_hull_meV_per_atom": 32, "magnetic_order": "antiferromagnetic"}, "notes_on_the_results": {"notes": ["Every transition is moved up by 0.74 eV, which makes the least direct gap 1.47 eV, as in HSE06. That is also its band gap.", "The transition across r²SCAN+U's least direct gap is forbidden or nearly so: its Kane energy 2|p|²/m is under 0.01 eV. The first transition at that point whose mean Kane energy is 1 eV or more lies 1.61 eV higher.", "Direct absorption that is under 1 per μm, but can still matter in a thick piece, begins at the least direct gap of 1.47 eV.", "Some polarisation reaches 1 per μm at 2.52 eV, and at 2.60 eV all of them do, a spread of 0.09 eV.", "Up to 8 eV, the mean ε₂, smoothed by 0.1 eV, has a peak of 6.2 at 4.3 eV.", "Light of 589 nm lies above the direct gap, so the index there is the real part of a complex one, which we haven't tested and which can change fast with the wavelength. The mean index rises by 0.2944 from 656 to 486 nm, for an Abbe number of 5.0, which doesn't count, since the crystal absorbs at or near those wavelengths.", "Sunlight (AM1.5G) offers 29.9 mA/cm² above the band gap of 1.47 eV, of which a film 500 nm thick on a mirror, with no reflection at its front, absorbs 9.9. With only the radiative loss of a perfect absorber with that gap, a film's efficiency would be 10.5%. That is as uncertain as the absorption near the edge.", "The shift exceeds the gap that it corrects, so the strength of the absorption near the edge is uncertain. Where that absorption is strong, the index is uncertain too, even at long wavelengths. In a magnet one shift for all transitions is crude, and those within an ion's own shell, which colour many such crystals, are missing. Its magnetic order, with its orbitals, has less symmetry than the given structure, and so adds to any difference between polarisations. Domains, or warmth, would average that part out. If p, d or f levels of Bi form a band edge, spin–orbit coupling mixes them, which can brighten a weak or forbidden transition, though not one that parity forbids, and can shrink the spread between polarisations.", "The order of its spins splits polarisations that the given structure makes alike, so the spread of the onsets is unsure, and the birefringence may owe something to that order.", "The remaining notes are on the crystal's structure and ground state.", "The crystal lies 32 meV per atom above another structure of this formula, one from Alexandria in space group P2_1/c.", "In its magnetic order, a distortion strains the crystal by up to 0.2%, which is averaged out in the structure that is given."]}, "run_times": {"this_property": ["HSE06 single point (20 atoms, 32 k-points, spin-polarised): 17 s on 16 vCPUs (AMD EPYC).", "r²SCAN+U single point with independent-particle optics (20 atoms, 150 k-points, 75-point k-mesh for the optics, 176 bands, k·p interpolation between the k-points, spin-polarised): 54 s on 16 vCPUs (AMD EPYC).", "r²SCAN+U single point with independent-particle optics (20 atoms, 150 k-points, 1 k-point for the optics, 56 empty bands, spin-polarised): 30 s on 16 vCPUs (AMD EPYC).", "Together these used 27 vCPU-minutes."]}}